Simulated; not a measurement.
{"formula": "YGe2", "space_group": "Cmmm", "property": "optical response and colour of a metal", "method": {"name": "r²SCAN", "program": "dft", "known_error": "In our tests on 21 metals, its reflectance near 633 nm missed the measured one by 4 percentage points in the median, but by 19 to 28 in copper, TiN and AuAl₂, and in an earlier test by 38 in VN."}, "notes": ["The spectrum is that of independent particles, without local fields or spin–orbit coupling. The free electrons' damping isn't calculated, but taken as 0.1 eV. The transitions between bands are smeared by 0.1 eV, and their lifetimes, which would smooth peaks and dips, are left out.", "A reflectance is a flat surface's at normal incidence, and the colour is that of its mirror reflection in daylight. They and ε are means over polarisations. The film is free-standing and has that mean ε, and the sunlight is AM1.5G. The sphere is far smaller than the wavelength, and a value for a range is a mean over photon energy.", "The lowest plasmon is taken as the first energy at which ε₁ rises through zero with an ε₂ under 2, or under 5 if that zero is sharp. The strongest peak of energy loss can lie far higher. Over 8 eV ε₁ often grazes zero, so the plasmon can be many eV wide, and another zero could have counted. Its energy hasn't been tested against measurement.", "The remaining notes are on the crystal's structure and ground state.", "A crystal with this formula and space group has been made, but this one began from another, predicted structure, and needn't have the same arrangement of atoms."], "caution": "The crystal's structure or ground state is in some doubt; see the notes after the results.", "structure": {"cell": {"a": 3.912, "b": 16.53, "c": 3.987}, "sites": [["Y", "4i", 0, 0.3611, 0], ["Ge", "2a", 0, 0, 0], ["Ge", "2c", 0.5, 0, 0.5], ["Ge", "4j", 0, 0.203, 0.5]], "relaxed_in": "r²SCAN", "starting_structure": "a guess, made by putting other elements into a known structure and scaling its cell"}, "values": {"unscreened_plasma_energy_of_free_electrons_eV": 4.98, "least_unscreened_plasma_energy_over_polarisations_eV": 2.73, "polarisation_of_plasmon_and_onset": "along a", "lowest_plasmon_eV": 15.69, "interband_onset_eV": null, "reflectance_percent": {"450 nm": 47, "550 nm": 47, "633 nm": 56, "650 nm": 57}, "permittivity_at_633_nm": {"ε1": -4.4, "ε2": 16}, "interband_ε2": {"0.5 eV": 49, "0.75 eV": 25, "1 eV": 23, "1.25 eV": 25, "1.5 eV": 23, "2 eV": 15, "3 eV": 12, "5 eV": 10}, "plasmonic_quality_−ε1/ε2_at_633_nm": 0.27, "colour_CIELAB": {"L*": 75, "a*": 6, "b*": 3, "C*": 6}, "sunlight_absorbed_by_an_opaque_piece_percent": 42, "daylight_through_a_10_nm_film_percent": 32, "width_of_hyperbolic_range_eV": 0.0, "absorption_of_a_small_sphere_in_water_um2_per_um3": {"400 to 700 nm": 17, "700 to 1350 nm": 5.5}, "mean_interband_ε2_from_800_to_2500_nm": 27}, "ground_state": {"method": "r²SCAN", "program": "dft", "energy_above_hull_meV_per_atom": 44, "magnetic_order": "none"}, "notes_on_the_results": {"notes": ["The free electrons' plasma energy is 4.98 eV (5.8 along a, 2.7 along b and 5.8 along c). The plasmon is given for light polarised along a, where the crystal conducts best. That polarisation's ε₁ first rises through zero at 1.23 eV, but with an ε₂ of 28 that is too damped to count as a plasmon. The lowest zero that is sharp, or has little loss, is the plasmon at 15.69 eV.", "Up to 8 eV, the mean ε₂ of the transitions between bands has a local peak of 16 at 3.7 eV. For light polarised along a, the ε₂ of the transitions between bands is already over 1 at 0.3 eV, the lowest energy that is looked at, so no onset is given. A clear window, in which it stays under 1 just above the plasmon, is looked for only where the plasmon lies under 5 eV.", "At 633 nm, by axis, ε is −7.2 + 25i along a, 2.1 + 13i along b and −8.2 + 11i along c. Depending on the polarisation, it reflects 63% along a, 43% along b and 63% along c, a contrast of 20 points.", "The absorption of a small sphere of it in water has no strong, clear peak between 0.5 and 5 eV, but rises to 52 μm² per μm³ by 5 eV. The sphere's plasmon needs ε₁ near −3.5 and a small ε₂.", "From 0.82 eV to 3.45 eV, ε₁ is negative for one polarisation and positive for another, and that is the widest of several such stretches. But to count as hyperbolic it has to be larger in size than ε₂ in both, and no such range is 0.05 eV wide. Within that stretch it comes nearest at 2.20 eV, where ε is −7.6 + 18i along a, 4.9 + 11i along b and −1.7 + 8.9i along c.", "The remaining notes are on the crystal's structure and ground state.", "Another structure of this formula, one built by analogy with a form of TmGe₂, in space group Cmcm, lies 10 meV per atom below the crystal."]}, "run_times": {"this_property": ["r²SCAN single point with independent-particle optics (6 atoms, 560 k-points, 280-point k-mesh for the optics, 88 bands, k·p interpolation between the k-points): 41 s on 4 vCPUs (AMD EPYC)."]}}